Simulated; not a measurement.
{"material": "BeO with Mg on 25% of the cation sites, stress-free", "wanted": "its permittivity, stiffness and piezoelectric constants", "series": ["Wurtzites with 12 Mg on cation sites, in a cell of 48 formula units, stress-free: the host changes", "BeO with n Mg on cation sites, in a cell of 48 formula units, stress-free: the number n changes"], "method": "Plane-wave PAW DFT in our DFT code, at 0 K, in a neutral periodic cell of 48 formula units, Be36Mg12O48, with a smooth cutoff centred at 570 eV (510 in HSE06). Structures were searched with the learned potential PET-MAD, and relaxed on the forces of r²SCAN+rVV10. The cations are in one fixed quasi-random arrangement. The cell's a and c are relaxed, and it keeps its hexagonal shape. Values in r²SCAN, PBEsol, LDA and HSE06 are each relaxed again in that functional, on its own lattice. Gaps are between the last filled and the first empty level on four k-points that include Γ, after a search for lower electronic states. Optical permittivities and Born charges are by perturbation theory, on k-points that our DFT code refines. The ions' harmonic response, the stiffness and the Berry phases are by finite differences on the k-point (¼, ¼, ¼), and in HSE06 on those four points.", "definitions": "Permittivities are relative and at fixed strain, stiffnesses are at fixed field, and piezoelectric constants are the proper ones. All are those of one domain, with no part from moving walls, hopping defects or a change of phase. Axis 3 is c, from a cation to the anion that it bonds along c, and the tensors are averaged about it. d33f = e33/C33 and e31f = e31 − e33·C13/C33 are a clamped film's, kt² = e33²/(e33² + ε₀·ε33·C33), and the sound speed is the longitudinal one at open circuit. The effective polar frequency is that at which one vibration with all the Born charges' strength would give the ions' part of the permittivity. The shifts are means along axis 3, for a field or a strain along it, and linearity is tested only there. Coordinations are Hoppe's effective ones.", "known_errors": ["Mean errors of r²SCAN+rVV10 against measurements at room temperature, with marks that were set beforehand: undoped wurtzites' stiffness, 5% on 15 values (mark 10%); undoped wurtzites' piezoelectric constants, 17% on 6 values (mark 20%); undoped wurtzites' static permittivity, 8% on 5 values (mark 15%); d33 in wurtzite alloys other than AlScN, 57% on 4 values (mark 30%), which misses; their gain in d33, 37% on 6 changes with doping (mark 50%); wurtzites' optical permittivity, 12% on 11 values (mark 10%) and 37% on 5 changes with doping (mark 50%), which misses.", "Most alloys' measured values are films' or resonators', and laboratories differ by up to about half, so that error may not all be the method's. Strained films, GaN's piezoelectric constants and hosts other than AlN, GaN and ZnO weren't checked against measurements.", "Against denser k-meshes, in three alloys, the semilocal permittivities, stiffnesses and e33 moved by 0.2% at most, and the shears' e by under 2%.", "In 8 polar cells VASP, along our DFT code's patterns of shifts, differed on average by 12.6% in the ions' part of ε33, 1.2% in e33 and 0.3% in C33.", "In 12 nitride alloys, the standard deviation between two or three quasi-random arrangements was 0 to 8% in e33, 1 to 12% in d33f and 0 to 5% in ε33."], "phases": {"wurtzite": {"static_permittivity_33": {"r²SCAN+rVV10": 9.39, "r²SCAN": 9.66, "PBEsol": 9.46, "LDA": 8.86, "HSE06": 9.6}, "static_permittivity_11": {"r²SCAN+rVV10": 7.47, "r²SCAN": 7.58, "PBEsol": 7.75, "LDA": 7.34, "HSE06": 7.58}, "optical_permittivity_33": {"r²SCAN+rVV10": 2.98, "r²SCAN": 2.97, "PBEsol": 3.18, "LDA": 3.14, "HSE06": 2.94}, "optical_permittivity_11": {"r²SCAN+rVV10": 2.93, "r²SCAN": 2.92, "PBEsol": 3.12, "LDA": 3.09, "HSE06": 2.89}, "e33_C_per_m2": {"r²SCAN+rVV10": 1.33, "r²SCAN": 1.28, "PBEsol": 1.32, "LDA": 1.43, "HSE06": 1.24}, "e31_C_per_m2": {"r²SCAN+rVV10": -0.56, "r²SCAN": -0.54, "PBEsol": -0.55, "LDA": -0.59, "HSE06": -0.53}, "e15_C_per_m2": {"r²SCAN+rVV10": -0.21, "r²SCAN": -0.18, "PBEsol": -0.23, "LDA": -0.27, "HSE06": -0.18}, "d33_pm_per_V": {"r²SCAN+rVV10": 6.4, "r²SCAN": 6.2, "PBEsol": 6.7, "LDA": 6.9, "HSE06": 5.9}, "d31_pm_per_V": {"r²SCAN+rVV10": -2.8, "r²SCAN": -2.8, "PBEsol": -3.0, "LDA": -3.1, "HSE06": -2.7}, "d15_pm_per_V": {"r²SCAN+rVV10": -1.9, "r²SCAN": -1.7, "PBEsol": -2.3, "LDA": -2.6, "HSE06": -1.7}, "d33f_pm_per_V": {"r²SCAN+rVV10": 4.25, "r²SCAN": 4.12, "PBEsol": 4.42, "LDA": 4.51, "HSE06": 3.95}, "e31f_C_per_m2": {"r²SCAN+rVV10": -1.06, "r²SCAN": -1.02, "PBEsol": -1.06, "LDA": -1.15, "HSE06": -0.99}, "thickness_coupling_kt2_percent": {"r²SCAN+rVV10": 6.4, "r²SCAN": 5.8, "PBEsol": 6.5, "LDA": 7.6, "HSE06": 5.5}, "C33_GPa": {"r²SCAN+rVV10": 314, "r²SCAN": 312, "PBEsol": 299, "LDA": 317, "HSE06": 315}, "C11_GPa": {"r²SCAN+rVV10": 334, "r²SCAN": 331, "PBEsol": 314, "LDA": 335, "HSE06": 333}, "C12_GPa": {"r²SCAN+rVV10": 130, "r²SCAN": 126, "PBEsol": 124, "LDA": 135, "HSE06": 127}, "C13_GPa": {"r²SCAN+rVV10": 118, "r²SCAN": 116, "PBEsol": 114, "LDA": 123, "HSE06": 118}, "C44_GPa": {"r²SCAN+rVV10": 107, "r²SCAN": 107, "PBEsol": 99, "LDA": 104, "HSE06": 107}, "sound_speed_along_c_km_per_s": {"r²SCAN+rVV10": 10.52, "r²SCAN": 10.47, "PBEsol": 10.29, "LDA": 10.49, "HSE06": 10.47}, "gap_eV": {"r²SCAN+rVV10": 6.5, "r²SCAN": 6.52, "PBEsol": 5.58, "LDA": 5.86, "HSE06": 7.56}, "lattice_constants_A": {"r²SCAN+rVV10": [2.844, 4.504], "r²SCAN": [2.849, 4.512], "PBEsol": [2.85, 4.515], "LDA": [2.82, 4.469], "HSE06": [2.843, 4.504]}, "what_explains_them_in_r²SCAN+rVV10": {"c_over_a": 1.584, "mean_u": 0.3846, "least_and_most_buckling_of_a_column_A": [0.24, 0.65], "volume_per_cation_site_A3": 15.77, "density_g_per_cm3": 3.036, "by_element": {"Be": {"coordination": 3.9, "bond_A": 1.665, "bader_charge_e": 1.76, "born_charge_11_33_e": [1.82, 1.86], "shift_against_O_pm_per_MV_per_cm": 0.24, "shift_against_O_pm_per_percent_of_strain": 0.33}, "Mg": {"coordination": 4.1, "bond_A": 1.916, "bader_charge_e": 1.73, "born_charge_11_33_e": [1.89, 2.02], "shift_against_O_pm_per_MV_per_cm": 0.42, "shift_against_O_pm_per_percent_of_strain": 2.35}, "O": {"coordination": 3.6, "bond_A": 1.693, "bader_charge_e": -1.75, "born_charge_11_33_e": [-1.84, -1.9]}}, "largest_shear_stress_that_the_held_shape_leaves_GPa": 2.0, "effective_polar_frequency_11_33_per_cm": [602, 521], "ions'_part_of_the_permittivity_33": {"linear": 6.41, "between fields of ±1 MV/cm": 6.44}, "with_the_ions_clamped": {"e33_C_per_m2": -0.41, "C33_GPa": 423}, "ions'_part_of_e33_C_per_m2": {"linear": 1.74, "between strains of ±0.5%": 1.74}}}}, "changes": {"from": "BeO, stress-free", "the wurtzite phase's static permittivity along c": {"r²SCAN+rVV10": 1.96, "r²SCAN": 2.16, "PBEsol": 1.8, "LDA": 1.55, "HSE06": 2.15, "methods_agree_on_the_sign": "yes"}, "the wurtzite phase's e33, in C/m²": {"r²SCAN+rVV10": 1.05, "r²SCAN": 1.05, "PBEsol": 0.95, "LDA": 0.98, "HSE06": 0.99, "methods_agree_on_the_sign": "yes"}, "the wurtzite phase's d33 with its plane clamped, in pm/V": {"r²SCAN+rVV10": 3.69, "r²SCAN": 3.65, "PBEsol": 3.64, "LDA": 3.62, "HSE06": 3.44, "methods_agree_on_the_sign": "yes"}, "the wurtzite phase's thickness coupling kt², in %": {"r²SCAN+rVV10": 6.2, "r²SCAN": 5.6, "PBEsol": 6.1, "LDA": 7.0, "HSE06": 5.3, "methods_agree_on_the_sign": "yes"}, "the wurtzite phase's C33, in GPa": {"r²SCAN+rVV10": -192, "r²SCAN": -189, "PBEsol": -176, "LDA": -189, "HSE06": -187, "methods_agree_on_the_sign": "yes"}}, "r²SCAN+rVV10_structure_of_the_wurtzite_phase": {"cell_A": [[8.531, 0.0, 0.0], [0.0, 9.851, 0.0], [0.0, 0.0, 9.008]], "fractional_positions": {"Be": "0.0002 0.0043 0.9926; 0.1586 0.2541 0.0025; 0.9962 0.1608 0.2482; 0.1599 0.4119 0.2468; 0.9897 0.0010 0.5021; 0.1439 0.2561 0.4987; 0.9904 0.1710 0.7483; 0.1521 0.4156 0.7511; 0.9982 0.4995 0.9954; 0.0035 0.6764 0.2535; 0.1467 0.9201 0.2641; 0.9903 0.4971 0.5046; 0.1488 0.7561 0.5070; 0.9858 0.6637 0.7453; 0.1546 0.9189 0.7459; 0.3286 0.1773 0.2696; 0.5075 0.4053 0.2619; 0.5163 0.2479 0.4998; 0.3336 0.4973 0.0036; 0.5040 0.7504 0.9978; 0.5163 0.9211 0.2636; 0.5174 0.7524 0.5105; 0.5056 0.9089 0.7463; 0.8375 0.2463 0.9946; 0.6732 0.1578 0.2629; 0.6794 0.9946 0.5050; 0.8338 0.2491 0.5062; 0.6787 0.1630 0.7434; 0.8395 0.4191 0.7526; 0.6619 0.5045 0.0001; 0.8382 0.7469 0.9940; 0.8414 0.9198 0.2537; 0.6826 0.5019 0.5101; 0.8344 0.7494 0.5047; 0.6813 0.6720 0.7516; 0.8425 0.9143 0.7459", "Mg": "0.1466 0.7511 0.9930; 0.3296 0.9998 0.0182; 0.5066 0.2585 0.0103; 0.3336 0.9938 0.4769; 0.3219 0.1622 0.7348; 0.5079 0.4158 0.7378; 0.3330 0.6730 0.2444; 0.3243 0.4922 0.4803; 0.3310 0.6714 0.7404; 0.6777 0.9931 0.9931; 0.8427 0.4110 0.2434; 0.6725 0.6721 0.2431", "O": "0.0002 0.0038 0.1868; 0.1577 0.2494 0.1916; 0.9928 0.1632 0.4362; 0.1304 0.4087 0.4271; 0.9958 0.0076 0.6853; 0.1349 0.2597 0.6816; 0.9973 0.1693 0.9366; 0.1617 0.4185 0.9425; 0.0208 0.5176 0.1787; 0.1492 0.7691 0.2038; 0.9946 0.6629 0.4409; 0.1339 0.9108 0.4419; 0.9967 0.5014 0.6900; 0.1355 0.7581 0.6925; 0.9743 0.6498 0.9257; 0.1495 0.9317 0.9252; 0.3315 0.0071 0.2371; 0.5034 0.2414 0.2211; 0.3258 0.1943 0.4522; 0.5287 0.4111 0.4488; 0.3322 0.9706 0.6921; 0.5225 0.2322 0.6780; 0.3153 0.1816 0.9480; 0.4985 0.4392 0.9469; 0.3354 0.4764 0.2097; 0.5031 0.7800 0.1770; 0.3335 0.6914 0.4653; 0.5319 0.9059 0.4417; 0.3076 0.4840 0.6913; 0.5284 0.7523 0.6895; 0.3428 0.6588 0.9653; 0.4970 0.8999 0.9249; 0.6720 0.0003 0.2070; 0.8315 0.2267 0.1817; 0.6759 0.1604 0.4449; 0.8328 0.4141 0.4569; 0.6762 0.9963 0.6931; 0.8331 0.2522 0.6892; 0.6847 0.1745 0.9238; 0.8333 0.4137 0.9466; 0.6484 0.4888 0.1809; 0.8550 0.7631 0.1803; 0.6729 0.6627 0.4547; 0.8356 0.9134 0.4409; 0.6931 0.5132 0.6934; 0.8354 0.7535 0.6871; 0.6704 0.6696 0.9469; 0.8583 0.9031 0.9282"}}, "run_times": ["one phase's search with PET-MAD, and its r²SCAN+rVV10 relaxations in our DFT code, 2 runs (96 atoms): 195 to 272 s each on 8 vCPUs (Intel Xeon).", "r²SCAN+rVV10 relaxations and responses to fields and strains, for 1 phase, in our DFT code (96 atoms): 483 s on 16 vCPUs (Intel Xeon).", "the phases relaxed again in r²SCAN, in our DFT code, with steps from PET-MAD (96 atoms): 23 s on 8 vCPUs (AMD EPYC).", "r²SCAN relaxations and responses to fields and strains, for 1 phase, in our DFT code (96 atoms): 788 s on 16 vCPUs (Intel Xeon).", "the phases relaxed again in PBEsol, in our DFT code, with steps from PET-MAD (96 atoms): 57 s on 8 vCPUs (Intel Xeon).", "PBEsol relaxations and responses to fields and strains, for 1 phase, in our DFT code (96 atoms): 433 s on 16 vCPUs (Intel Xeon).", "the phases relaxed again in LDA, in our DFT code, with steps from PET-MAD (96 atoms): 51 s on 8 vCPUs (Intel Xeon).", "LDA relaxations and responses to fields and strains, for 1 phase, in our DFT code (96 atoms): 448 s on 16 vCPUs (Intel Xeon).", "HSE06 relaxations and responses to fields and strains, for 1 phase, in our DFT code (96 atoms): 98 s on one H100."]}